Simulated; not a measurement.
{"formula": "GaTe", "space_group": "P6_3/mmc", "property": "point defect", "of": {"defect": "F on Te's site"}, "method": {"name": "r²SCAN+rVV10 supercell at one k-point, searched from several starting structures in PBEsol, corrected for its size, and set against HSE06's band edges", "program": "VASP 6.6.1, with our DFT code for the band edges and the permittivity, and pydefect 0.10.1 for the correction", "known_error": "Twenty donors' levels were 0.15 eV from measured ones on average, but the seven deeper than 0.1 eV were 0.4 off and the worst 1.4; formation energies were 0.5 eV off for Schottky and Frenkel pairs, nearly all in halides, and a like calculation of neutral oxygen vacancies was 0.8 eV off."}, "notes": ["Charges from +1 to −1 were calculated, in a supercell of 56 atoms whose images lie 10.8 Å apart. There, at one mean-value k-point, away from Γ, VASP relaxed nine defect structures with PBEsol, and then, with r²SCAN+rVV10, the best at each charge that the defect held. A relaxation stops, often at its first step in the second functional, once it is predicted to gain under 4 meV more in the first or 8 meV in the second, and that gain is counted. One that runs out of steps may have up to 50 meV left. The size correction (after Kumagai and Oba) uses a static permittivity of 7.1 to 11.5 by axis.", "F₂ is taken as no richer than at 1000 K and 1 bar, and all else is at 0 K.", "The remaining notes are on the crystal's structure and ground state.", "Without spin–orbit coupling, a narrow gap in r²SCAN+rVV10 of a compound of Sb, Te, Hg or Tl can be too wide as well as too narrow."], "caution": "Some of these results are doubtful; see the notes after them.", "structure": {"cell": {"a": 4.068, "c": 16.986}, "sites": [["Ga", "4f", "1/3", "2/3", 0.1786], ["Te", "4f", "1/3", "2/3", 0.6044]], "relaxed_in": "r²SCAN+rVV10", "starting_structure": "a calculated one from the Materials Project"}, "values": {"host_band_gap_eV": 0.89, "stable_charges": [1, 0, -1], "transition_levels": [{"charges": "+1/0", "above_valence_band_eV": 0.09, "below_conduction_band_eV": 0.81}, {"charges": "0/-1", "above_valence_band_eV": 0.17, "below_conduction_band_eV": 0.72}], "formation_energy_with_fermi_level_at_valence_band_top_eV": {"+1": 1.77, "0": 1.86, "-1": 2.03}, "formation_energy_with_fermi_level_in_mid_gap_eV": 1.58, "growth_for_these_energies": {"favours_the_defect": "most", "chemical_potentials_from_elements_at_0_K_eV": {"F": -3.93, "Te": -0.82}, "in_equilibrium_with": ["elemental Ga", "solid GaF₃ from the Materials Project"]}, "unpaired_electrons": {"+1": 0, "0": 1, "-1": 0}, "capture_of_a_carrier": {"charge_before": 0, "captures": "electron", "zero_phonon_line_eV": 0.72, "relaxation_energy_eV": 0.75, "mean_phonon_energy_meV": null, "huang_rhys_factor": null, "classical_barrier_to_nonradiative_capture_eV": null, "emission_peak_if_radiative_eV": null, "emission_width_at_300_K_eV": null}}, "ground_state": {"method": "r²SCAN+rVV10", "program": "our DFT code", "energy_above_hull_meV_per_atom": 0, "magnetic_order": "none"}, "notes_on_the_results": {"notes": ["Aligned by the mean electrostatic potential, HSE06's valence-band top lies 0.16 eV below r²SCAN+rVV10's, and its conduction-band bottom 0.25 eV above r²SCAN+rVV10's, whose gap is 0.48 eV with the supercell's settings. These values leave out spin–orbit coupling, which narrows the ground state's gap by 0.09 eV. Unless it is said below, a deep level stays put while those edges move, so its depth changes by that edge's shift.", "At a charge of +1, it has 3 Ga at 2.20 to 2.27 Å, where Te had 3 Ga at 2.66 Å, and lies 0.9 Å off the site. At a charge of 0, with one unpaired electron and 40% of the atoms' spin on one Ga, it has 2 Ga at 1.97 to 2.01 Å, where Te had 3 Ga at 2.66 Å, and lies 1.2 Å off the site. At a charge of −1, it has 2 Ga at 1.96 to 2.03 Å, where Te had 3 Ga at 2.66 Å, and lies 1.2 Å off the site, and one Ga atom has moved 1.1 Å towards the defect's site.", "At a charge of 0 the defect can capture an electron from the conduction-band bottom, which frees 0.72 eV. The atoms then rearrange, by 13.1 amu^½ Å in mass-weighted distance, and give 0.75 eV to phonons, which is more than that, so it gives off no light. Of that relaxation, 0.03 eV is the correction for the cell's size, mostly for the ions' polarisation beyond it. The motion and its forces are only those within the cell. An atom moves by 1.5 Å or more, so that distance is too long if a like site lies nearer. By the forces that set off that motion, the phonons' mean energy is 10 meV, and so the Huang–Rhys factor is 78. The two states' parabolas cross 0.00 eV up, which is the classical barrier to capture without light. Any error in HSE06's gap passes into these energies. One pair of parabolas doesn't describe so long a move, so the phonons' energy, the Huang–Rhys factor and the barrier can't be trusted. In our tests in GaN, this method's emission peaks were 0.15 to 0.9 eV too low.", "The level (+1/0) lies inside r²SCAN's own valence band, and would leave the gap if it moved with that edge to HSE06's. The level (+1/0) lies so near the valence-band top that the charge +1 may not be stable. The charge 0 is stable by only 0.04 eV, which is within this method's error, so it may not be stable at all. Only the nearest neighbours are listed, so longer bonds may be left out."]}, "run_times": {"this_property": ["Our DFT code, r²SCAN single point, 2 runs (8 atoms): 8 s (72 k-points) and 10 s (243 k-points) on 4 vCPUs (AMD EPYC).", "Our DFT code, r²SCAN single point with band energies, 4 runs (8 atoms): from 7 s (98 k-points, bands at 4 k-points) to 18 s (128 k-points, bands at 79 k-points) on 4 vCPUs (AMD EPYC), summing to 44 s.", "Our DFT code, HSE06 single point with band energies (8 atoms, 98 k-points, bands at 1 k-point): 41 s on 16 vCPUs (AMD EPYC).", "Our DFT code, r²SCAN DFPT Γ-point phonons, permittivity and Born charges with their ground state (8 atoms, 128 k-points, 432-point k-mesh for the density and further k-points of its own for the field's response): 47 s on 16 vCPUs (AMD EPYC).", "pydefect, finite-size charge corrections, 10 runs: 2 to 3 s each on 4 vCPUs (Intel Xeon), summing to 22 s.", "Its runs, timed or not, include those on the perfect crystal, and any on an element, but not those behind its hull of competing phases."]}}